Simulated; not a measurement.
{"formula": "Ba4P2O", "space_group": "Cmce", "property": "Seebeck coefficient against doping and temperature", "of": {"carriers": "electrons"}, "method": {"name": "Boltzmann equation at a constant relaxation time, on r²SCAN's bands with spin–orbit coupling and without rVV10", "program": "The DFT code and BoltzTraP2 26.3.1", "known_error": "In our only tests with gaps over 1 eV in r²SCAN, on three oxides and TiCoSb, whose gaps reach 2.2 eV, it fell short of all 14 measured coefficients, typically by a third. Our checks add no k-points between the lines that a note describes, so a value can occasionally be off by several times what they show, above all where many bands cross near an edge, as in a supercell."}, "notes": ["Each mass is that of one parabolic band with as many electrons and the same conductivity or Seebeck coefficient.", "The values without an axis are for grains of all orientations side by side.", "While one sign of carrier conducts, the coefficient depends on how the relaxation time changes with energy, and not on its length. The second set of values has scattering in proportion to the density of states, which in doped crystals missed measurements by more, nearly always falling short, and sometimes had the wrong sign.", "Doping only moves the Fermi level in the static crystal's bands, which is crude at 10²¹ per cm³. Phonon drag and polarons are left out, and whether the crystal can be so doped or so heated isn't calculated.", "The remaining notes are on the crystal's structure and ground state.", "The gap in r²SCAN+rVV10 is typically 20 to 30% too narrow, by our tests."], "values": {"net_doping_per_cm3": [1e+18, 1e+19, 1e+20, 1e+21], "seebeck_coefficient_microvolt_per_K": {"300 K": [-419, -227, -75, -30], "600 K": [-509, -312, -135, -57], "900 K": [-563, -369, -185, -83]}, "seebeck_coefficient_with_scattering_by_density_of_states_microvolt_per_K": {"300 K": [-373, -184, -44, 10], "600 K": [-457, -262, -87, 18], "900 K": [-504, -308, -121, 11]}, "seebeck_coefficient_by_axis_microvolt_per_K": {"a": {"300 K": [-416, -224, -73, -20], "600 K": [-504, -308, -131, -44], "900 K": [-557, -362, -178, -70]}, "b": {"300 K": [-433, -240, -85, -39], "600 K": [-522, -326, -142, -72], "900 K": [-565, -375, -186, -104]}, "c": {"300 K": [-419, -227, -76, -36], "600 K": [-510, -314, -138, -65], "900 K": [-568, -374, -191, -89]}}, "conductivity_over_relaxation_time_1e18_per_ohm_m_s": {"300 K": [0.06, 0.59, 5.3, 28], "600 K": [0.054, 0.54, 5.0, 28], "900 K": [0.049, 0.48, 4.5, 27]}, "conductivity_over_relaxation_time_by_axis_1e18_per_ohm_m_s": {"a": {"300 K": [0.083, 0.82, 7.1, 33], "600 K": [0.074, 0.73, 6.5, 33], "900 K": [0.065, 0.64, 5.8, 32]}, "b": {"300 K": [0.017, 0.17, 1.8, 5.0], "600 K": [0.017, 0.17, 1.7, 7.3], "900 K": [0.016, 0.16, 1.5, 8.4]}, "c": {"300 K": [0.079, 0.78, 7.1, 45], "600 K": [0.073, 0.72, 6.7, 44], "900 K": [0.066, 0.65, 6.1, 42]}}, "undoped_seebeck_coefficient_microvolt_per_K": {"600 K": -528, "900 K": -416}, "undoped_seebeck_coefficient_with_scattering_by_density_of_states_microvolt_per_K": {"600 K": -1015, "900 K": -688}, "undoped_seebeck_coefficient_by_axis_microvolt_per_K": {"a": {"600 K": -684, "900 K": -487}, "b": {"600 K": null, "900 K": -42}, "c": {"600 K": -588, "900 K": -478}}, "undoped_conductivity_over_relaxation_time_1e18_per_ohm_m_s": {"600 K": 4.8e-05, "900 K": 0.0048}, "undoped_conductivity_over_relaxation_time_by_axis_1e18_per_ohm_m_s": {"a": {"600 K": 6e-05, "900 K": 0.006}, "b": {"600 K": 2.2e-05, "900 K": 0.0021}, "c": {"600 K": 6.3e-05, "900 K": 0.0062}}, "undoped_carriers_of_each_sign_per_cm3": {"600 K": 670000000000000.0, "900 K": 7.8e+16}, "fermi_level_above_the_conduction_band_bottom_eV": {"300 K": [-0.06, 0.01, 0.13, 0.46], "600 K": [-0.18, -0.06, 0.11, 0.44], "900 K": [-0.32, -0.14, 0.07, 0.41]}, "conductivity_mass_in_electron_masses": {"300 K": [0.47, 0.48, 0.53, 1.0], "600 K": [0.52, 0.52, 0.57, 1.0], "900 K": [0.58, 0.58, 0.63, 1.0]}, "seebeck_mass_in_electron_masses": {"300 K": [0.56, 0.56, 0.56, 1.0], "600 K": [0.56, 0.56, 0.57, 0.97], "900 K": [0.59, 0.59, 0.6, 0.97]}, "highest_power_factor_over_relaxation_time_1e10_W_per_m_K2_s": {"300 K": 3.6, "600 K": 9.2, "900 K": 19}, "doping_at_that_power_factor_per_cm3": {"300 K": 3e+19, "600 K": 1e+21, "900 K": 1e+21}, "seebeck_coefficient_at_that_power_factor_microvolt_per_K": {"300 K": -144, "600 K": -57, "900 K": -83}, "with_a_coefficient_of_at_least_100_microvolt_per_K": {"highest_power_factor_over_relaxation_time_1e10_W_per_m_K2_s": {"600 K": 9.1, "900 K": 16}, "doping_at_that_power_factor_per_cm3": {"600 K": 8e+19, "900 K": 2e+20}, "seebeck_coefficient_at_that_power_factor_microvolt_per_K": {"600 K": -148, "900 K": -137}}, "gap_of_these_bands_eV": 1.24}, "structure": {"cell": {"a": 7.13, "b": 16.552, "c": 7.447}, "sites": [["Ba", "8e", 0.25, 0.0178, 0.25], ["Ba", "8f", 0, 0.1763, 0.9414], ["P", "8f", 0, 0.1351, 0.5214], ["O", "4a", 0, 0, 0]], "relaxed_in": "r²SCAN+rVV10", "starting_structure": "a calculated one from the Materials Project"}, "ground_state": {"method": "r²SCAN+rVV10", "program": "dft", "energy_above_hull_meV_per_atom": 0, "magnetic_order": "none"}, "notes_on_the_results": {"notes": ["The bands have a gap of 1.24 eV, against a gap of 1.24 eV without spin–orbit coupling.", "Within 0.3 eV of their bottom, the conduction bands have minima at the zone-boundary point k = (0, 1, 0) (one valley). Here k is in the reciprocal axes of the conventional cell. Valleys with a barrier of under 15 meV between them count as one. Where two bands cross, the interpolation can make the crossing look like a valley.", "The sums count the calculated bands' states within 1.2 eV of the band edges, with BoltzTraP2's limit on the Fermi function's argument (fd._FD_XMAX) set to 60. For the second set, our script finds the mean squared velocity at each energy in bins of 0.005 meV, on up to eight randomly shifted k-meshes.", "BoltzTraP2 interpolated the bands from 337 k-points that symmetry leaves distinct, and misses further points near the edges by about 2 meV. The crystal's lattice planes lie up to 8.3 Å apart, so each k-point near a band edge was put on a line of 16 across the zone, at right angles to those planes. As a check, the sums were repeated with lines of half as many, and with a Fourier series that is smoother from one line to the next, each time with other random shifts. That changes the given tables of Seebeck coefficients and conductivities by 4% or less, with a coefficient's size taken as at least 86 μV/K and at most 500. Any that it changes by over 5%, or doesn't give, is null, as is an axis's coefficient wherever its conductivity is. So is any mass or power factor that rests on one, or itself changes by over 10%, or whose best doping isn't settled.", "The undoped values hang on the gap, and the coefficient above all on the assumption that electrons and holes have the same relaxation time. At 600 and 900 K they hold only for a perfect crystal, since a real one's defects can outnumber so few carriers. At 300 K so few carriers cross the gap that they aren't given.", "The highest power factor is sought among the dopings of 10¹⁷ to 10²¹ per cm³ that give the coefficient the carriers' own sign, and leave the Fermi level within 0.5 eV of the gap. At 600 and 900 K it is still rising at one of those limits. At 600 and 900 K its coefficient is under 100 μV/K in size, so the carriers' own conduction of heat would leave a poor thermoelectric."]}, "run_times": {"this_property": ["r²SCAN single point, 2 runs (14 atoms): 9 s (24 k-points) and 15 s (96 k-points) on 4 vCPUs (AMD EPYC).", "r²SCAN single point with band energies (14 atoms, 24 k-points, bands at 51 k-points): 11 s on 16 vCPUs (AMD EPYC).", "r²SCAN single point with band energies (14 atoms, 24 k-points, bands at 11 k-points): 11 s on 4 vCPUs (AMD EPYC).", "r²SCAN+SOC single point with band energies, 4 runs (14 atoms, 24 k-points): from 21 s (bands at 24 k-points) to 4.1 min (bands at 218 k-points) on 16 vCPUs, summing to 5.9 min.", "BoltzTraP2, band interpolation and Boltzmann transport, 3 runs (14 atoms, 17 bands): from 20 s (337 irreducible k-points) to 22 s (235 irreducible k-points) on 4 vCPUs (AMD EPYC), summing to 62 s.", "BoltzTraP2, band interpolation and search for valleys (14 atoms, 17 bands, 125 irreducible k-points): 3 s on 4 vCPUs (AMD EPYC).", "Together these used 1.7 vCPU-hours."]}}